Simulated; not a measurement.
{"formula": "Mg2BeCl6", "space_group": "C2/c", "property": "orbital make-up of the electronic states", "method": {"name": "r²SCAN+rVV10, with Löwdin's projections of the states", "program": "our DFT code", "known_error": "In our tests on 61 crystals, our DFT code and VASP agreed within 0.05 eV on a centre and 1 point on a share nine times in ten, but another choice of orbitals often changes a share by 10 to 60% of itself, and typically moves a centre by 0.1 eV, or by 0.3 for an early metal's d and 0.7 for a metal's p."}, "notes": ["Our DFT code projects the states on free atoms' orbitals, made orthogonal by Löwdin's method, and our own script averages over energy, so counts and shares are approximate.", "A shell's centre is the mean energy of the middle 80% of its filled states, over all its element's atoms, and its marks are the means around their 10% and 90% points. Its count includes its share of the bonds, so a formally empty shell has one too.", "Energies are from the valence-band top, and states are counted down to −17 eV. A shell may have gaps between its marks, so its centre is a mean and needn't be a level. Weight in a distant band can pull a mark far out, and the centre too.", "The shares of the highest filled and the lowest empty state are means over any states that are degenerate with them. Those within 0.3 eV can differ, since a flatter band nearby can outweigh that state.", "The remaining notes are on the crystal's structure and ground state.", "The gap of a halide in r²SCAN+rVV10 is typically 25 to 35% too narrow, by our tests."], "caution": "Some of these results are doubtful; see the notes after them.", "structure": {"cell": {"a": 12.875, "b": 13.299, "c": 5.889, "beta": 119.4}, "sites": [["Mg", "8f", 0.2076, 0.0907, 0.3997], ["Be", "4e", 0, 0.315, 0.25], ["Cl", "8f", 0.1027, 0.4005, 0.5677], ["Cl", "8f", 0.109, 0.236, 0.1565], ["Cl", "8f", 0.1505, 0.0726, 0.7185]], "relaxed_in": "r²SCAN+rVV10", "starting_structure": "a calculated one from the Alexandria database"}, "values": {"filled_shells": {"Cl 3p": {"electrons_per_atom": 5.6, "centre_eV": -1.35, "lower_mark_eV": -3.0, "upper_mark_eV": -0.3}}, "shares_within_0.3_eV_of_the_valence_band_top_percent": {"Cl 3p": 99, "the rest": 1}, "shares_within_0.3_eV_of_the_conduction_band_bottom_percent": {"Cl 3p": 8, "the rest": 92}, "shares_of_the_highest_filled_state_percent": {"Cl 3p": 99, "the rest": 1}, "shares_of_the_lowest_empty_state_percent": {"Cl 3p": 7, "the rest": 93}}, "ground_state": {"method": "r²SCAN+rVV10", "program": "our DFT code", "energy_above_hull_meV_per_atom": 94, "magnetic_order": "none"}, "notes_on_the_results": {"notes": ["The rest of the states lies in shells that aren't named, such as most elements' outer s, or in no orbital, as between the atoms. At the conduction-band bottom it is so large that the named shells are a poor description. Most metals' empty p shells aren't projected on, so their neighbours' counts and shares take in part of that weight.", "The remaining notes are on the crystal's structure and ground state.", "The crystal's relaxation moved far from the starting structure."]}, "run_times": {"this_property": ["Our DFT code, r²SCAN+rVV10 single point with density of states (18 atoms, 45 k-points, 539-point k-mesh for the density of states): 53 s on 16 vCPUs (Intel Xeon)."]}}